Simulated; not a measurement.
{"formula": "NpCoGe", "space_group": "P-1", "property": "Mössbauer parameters", "of": {"nucleus": "237Np"}, "method": {"name": "r²SCAN", "program": "dft", "known_error": "In our tests its isomer shifts missed 6 measured ones by 6 mm/s on average, of a range of 92."}, "notes": ["The parameters are for atoms at rest. They are calculated with harder PAW data than usual. Velocities are for the γ ray of 59.54 keV. The coupling is eQVzz, for the ground level's tabulated quadrupole moment Q of +3886 mb (Stone, IAEA, INDC(NDS)-0833, 2021).", "The isomer shift is against NpAl₂, from the density at the nucleus by a straight line that is fitted to the measured shifts of 6 sites. So few sites, of which only one is in a metal, make the known error itself unsure. The one of Np(VI) was missed by 16 mm/s when it was left out of the fit. We haven't compared this nucleus's calculated couplings with measured ones.", "Spin–orbit coupling is left out, which can move the gradients at and beside Np. In our tests it moved some heavy elements' by next to nothing, and Bi's in Bi₂Se₃ by over half.", "The gradients are those of the magnetic state, whose order, uneven filling of the orbitals or slight distortion can give a site a gradient or an asymmetry that the structure's symmetry forbids.", "The remaining notes are on the crystal's structure and ground state.", "The crystal's structure is within 0.1 Å of space group C2/m.", "r²SCAN puts the magnetic metals Cr, Fe and Co too low in energy beside many of their compounds, so one that has been made can seem unstable, most of all where that element is among its competing phases.", "A partly filled 5f shell has several states in r²SCAN, and a calculation can end in one that is up to 0.1 eV per atom above the lowest, with another gap and another ranking of the magnetic orders. In our tests, r²SCAN's volumes for metals with moments on uranium, plutonium or americium ran from 6% too small to 15% too large. An order of the 5f electrons can distort a crystal far more here than it really does: in our tests it strained a cubic one by 3.5%.", "The ground state's moments on neptunium are the spins alone, without the orbital moments that spin–orbit coupling brings. The real moments on neptunium, and their order, may be quite different, and in many such metals they vanish.", "DFT can miss strong correlation in the 5f bands of neptunium, so the real states at the Fermi level may be quite different.", "r²SCAN can give a metal moments that are too large, or that the real one lacks, and can choose the wrong order."], "structure": {"cell": {"a": 4.203, "b": 4.204, "c": 6.452, "alpha": 86.33, "beta": 86.67, "gamma": 89.74}, "sites": [["Np", "2i", 0.2233, 0.2207, 0.3092], ["Co", "2i", 0.2542, 0.7457, 0.9999], ["Ge", "2i", 0.2638, 0.2655, 0.8008]], "relaxed_in": "r²SCAN", "starting_structure": "a calculated one from the Alexandria database"}, "values": {"sites": {"Np": {"isomer_shift_mm_per_s": 4, "quadrupole_coupling_mm_per_s": null}}}, "ground_state": {"method": "r²SCAN", "program": "dft", "energy_above_hull_meV_per_atom": 15, "magnetic_order": "ferrimagnetic"}, "notes_on_the_results": {"notes": ["At Np the calculation gives a quadrupole coupling eQVzz of +41.29 mm/s, from Vzz = +21.1 at 30° to its shortest bond (to Co) and η = 0.20, with Vzz in 10²¹ V/m².", "No quadrupole coupling is given as a value, since the f shell may be partly filled, and this calculation can't be relied on for which of its orbitals are filled.", "No hyperfine field is given, since at Np it usually comes mostly from the 5f electrons' orbital moment, which needs spin–orbit coupling.", "The remaining notes are on the crystal's structure and ground state.", "The crystal's relaxation began in space group Cmcm with 6 atoms in the primitive cell, and didn't keep that symmetry.", "The crystal lies 15 meV per atom above another structure of this formula, one built by analogy in space group Pnma."]}, "run_times": {"this_property": ["r²SCAN single point with electric field gradients (12 atoms, 968 k-points, spin-polarised, 800 eV cutoff): 5.7 min on 32 vCPUs (AMD EPYC).", "r²SCAN single point with electric field gradients (12 atoms, 490 k-points, spin-polarised, 800 eV cutoff): 5.7 min on 16 vCPUs (AMD EPYC).", "Together these used 4.6 vCPU-hours."]}}